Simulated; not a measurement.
{"property": "core-level binding energies and their shifts (XPS)", "surface": "amorphous Ta₂O₅ with 4.7 OH per nm²", "species": "What this step leaves on the surface.", "step": "First ligand exchange, on amorphous Ta₂O₅ with 4.7 OH per nm²: AlMe₃ monomer binds at O–H and loses Me as CH₄", "equation": "O–H* + AlMe₃ → O–AlMe₂* + CH₄", "notation": "A star marks what is bound to the surface. Me is methyl. AlMe₃ arrives as a monomer. Such compounds can form dimers or chains, and the energies leave out what it takes to part those.", "molecules": ["AlMe₃, trimethylaluminium (TMA)", "CH₄, methane"], "structure_from": "r²SCAN+rVV10 in our DFT code relaxed it, after a search with a learned potential. In that functional the step's energy is -3.28 eV, where a negative one is downhill. That doesn't show that the step occurs, and the product may have lower forms.", "series": ["Core levels after a step on several surfaces: AlMe₃ monomer binds at X–H and loses Me as CH₄, changing the surface", "Core levels after a step on amorphous Ta₂O₅ with 4.7 OH per nm²: AlL₃ binds at O–H and loses L as HL, changing the ligand L", "Core levels after a step on amorphous Ta₂O₅ with 4.7 OH per nm²: a precursor of Al binds at O–H and loses Me as CH₄, changing the rest of the precursor", "Core levels after a step on amorphous Ta₂O₅ with 4.7 OH per nm²: AlMe₃ monomer loses one Me after another, the first as it arrives from the gas, changing the number of ligands already lost"], "slab": "The slab was cut from a glass that the learned potential PET-MAD-S 1.6 quenched from the melt, and that r²SCAN+rVV10 relaxed to zero stress. Its lower part is held, and carries three split water molecules. That potential placed the water, and annealed the slab, and r²SCAN+rVV10 then chose among several forms. Here its cell has 66 O, 24 Ta, 17 H, Al and 2 C in all, on 1.27 nm², which makes 0.79 of the added species per nm². This is one patch of 1.3 nm² of one glass, whose sites differ from each other and from other patches'. The clean face is metastable, as a rearranged form of a slab of 102 atoms lies about 1.0 eV lower in r²SCAN+rVV10.", "definition": "A binding energy is the energy that takes one electron out of that atom's core shell, with the other electrons relaxed and the nuclei held, as in the main line of an X-ray photoelectron spectrum (XPS). It counts from the clean face's vacuum level, with the substrate's own lines held where they are on the clean face, as spectra are aligned in practice. A measured spectrum counts from the sample's Fermi level, and so lies several eV lower, so it's the distances between the lines here, the substrate's included, that compare with one. A shift is this line less the other, so that a positive one is a higher binding energy. Its initial-state part is the change in the depth of the shell's Kohn–Sham level without a hole, and its final-state part is the rest, which is negative where the hole is better screened. Satellites, multiplets and vibrations are left out.", "method": "Plane-wave PAW DFT in VASP 6.6.1, in r²SCAN, HSE06 and PBEsol, all on that one structure, with a cutoff of 450 eV, real-space projectors, Gaussian smearing of 0.05 eV, the Γ point, and the Coulomb kernel cut off across the vacuum. The PAW files are O, Ta_pv, H, Al_GW and C. Each energy is the difference of two self-consistent total energies, with and without the hole (ΔSCF). The hole is spherical and has no spin, and the rest of the core is frozen. The runs have no spin. The electron leaves the slab. Our own classical correction turns the thin slab, with a hole in every cell, into a thick solid with one hole. It treats the hole as a charge in a layered dielectric (after Komsa and Pasquarello, Phys. Rev. Lett. 110, 095505, 2013), whose permittivity is the slab's own answer to a field in r²SCAN. With a hole the bands' fillings are held, with few or no empty bands, so VASP's warnings of too few bands and of their order are expected. The energy is minimised until a step gains under 3 meV, or for at most 16 steps (twice, if those still gain over 30), in PBEsol from the ground state's orbitals, and then in each other functional from the last one's. That aims at the state which grows out of the ground state, though where the hole pulls an empty level down, electrons can drift into it. Charges are Bader's, from critic2, and count the hole's own. They're only a rough guide to a shift, since a hole makes its atom's basin swell, and the border between two atoms of one element moves easily. So a species' gain of Bader electrons overstates what the hole draws from the slab, most of all where its atom is bonded to the surface. A bond here is a distance within about 0.4 Å of the sum of two covalent radii. For H that is 0.3 Å, so a line's fragment may be named without an H that bridges to the surface.", "scale": "The calculation gives only differences, so each functional is made to match one measured line of each element, which no shift depends on: Al 2p3/2 at 72.7 eV from the Fermi level in aluminium (as given by Preobrajenski et al., 2021), with HSE06 made to match r²SCAN on AlCl3 gas instead; C 1s at 290.84 eV in CH4 gas (as given by Wang and Chong, 2025); O 1s at 539.9 eV in H2O gas (as given by Ozaki et al., 2016); Ta 4f7/2 at 21.6 eV from the Fermi level in tantalum (as given by the X-Ray Data Booklet), with HSE06 made to match r²SCAN on TaCl5 gas instead. ", "known_errors": "Our lab check was on OH, water and small molecules on oxides, half of them on TiO₂. r²SCAN missed 14 measured shifts between two lines of one element in one sample by 0.30 eV on average, or 11% of their mean size (HSE06 by 0.31 eV and PBEsol by 0.29 eV), and by 1.1 at most, and had the right sign in 14 of the 14 of 0.2 eV or more. It missed 4 distances between lines of unlike elements by 0.34 eV on average, or 0.16% (HSE06 by 0.26 eV and PBEsol by 0.53 eV), and by 0.5 at most. That met our own marks. It had no case like this one, with such a species on this sort of substrate, so these values' errors may be larger. The scale of Al and Ta is set in a metallic crystal, and carries over to other materials less well. On such scales r²SCAN's binding energies of gases were off from measurements by -0.1 to +0.1 eV for Sn, -1.2 to -0.3 eV for Ti, -1.1 to -0.3 eV for Cr, +0.3 to +0.4 eV for Fe and +0.2 to +0.9 eV for Co (at most 0.3%), and no other element was tested. A distance between such a line and another element's has that error too, and shifts between like compounds should be surer. On the molecules by which we chose the PAW files, r²SCAN's shifts differed on average from those of all-electron PySCF, whose whole core relaxes, by 0.15 eV for Al (6%; 6 molecules; 0.09 eV in the final-state part alone), 0.05 eV for C (1%; 10 molecules; 0.03 eV in the final-state part alone), 0.03 eV for O (2%; 8 molecules; 0.05 eV in the final-state part alone) and 0.19 eV for Ta (6%; 3 molecules; 0.07 eV in the final-state part alone). In tests on a few insulators and semiconductors, a line moved by 0.03 eV on average and 0.16 at most with the holes twice as far apart, at the same coverage (21 holes, in PBEsol); by 0.03 eV on average and 0.10 at most with a thicker slab (9 holes, in PBEsol); by 0.01 eV on average and 0.08 at most with a finer k-mesh (15 holes, in PBEsol); by 0.03 eV on average and 0.13 at most with a cutoff of 600 eV and exact projectors (9 holes, in r²SCAN). Between our thin slabs of one compound, the distance of the substrate's own lines from each other varies by up to about 0.4 eV (0.7 in SrTiO₃). No shift of a surface species from a free molecule was checked against measurements, and such a one also has the error of the face's vacuum level. The lines are for this coverage, and include the field of the species in the other cells. In three PBEsol tests outside metals, a quarter of the coverage moved a line by 0.14 to 0.37 eV, or 14 to 27% of the species' change to the vacuum level. A line also depends on its structure: bonds 0.02 Å shorter moved one molecule's Hf 4f by 0.22 eV.", "substrate": {"about": "Its own lines are of a hole on one atom near the clean slab's middle, which is only 6 Å under its outermost atoms, moved by their initial-state shifts to the mean of that element's atoms there.", "binding_energy_eV": {"Ta 4f7/2": {"r²SCAN": 31.09, "HSE06": 31.19, "PBEsol": 30.48}, "O 1s": {"r²SCAN": 535.23, "HSE06": 535.32, "PBEsol": 535.34}}, "standard_deviation_of_those_atoms'_levels_in_r²SCAN_eV": {"Ta": 0.24, "O": 0.39}, "electronic_permittivity_in_the_slab's_middle_in_r²SCAN": 4.7, "change_of_the_vacuum_level_from_the_clean_face's_in_r²SCAN_eV": 0.61}, "lines": [{"line": "Al 2p3/2", "atom": "Al1", "which_is": "Al in C2H6Al, bonded to 2 C, and to 2 O of the surface", "atoms_like_it_with_itself": 1, "bond_lengths_ang": {"C": [1.96, 1.97], "surface O": [1.81, 1.88]}, "height_over_the_clean_face's_outermost_heavy_atom_ang": -0.6, "binding_energy_eV": {"r²SCAN": 77.18, "HSE06": 77.15, "PBEsol": 77.08}, "shifts": [{"from": "free AlMe3's Al bonded to 3 C", "eV": {"r²SCAN": -2.16, "HSE06": -2.16, "PBEsol": -2.24}, "initial-state_part_in_r²SCAN_eV": -0.9, "final-state_part_in_r²SCAN_eV": -1.26}], "in_r²SCAN": {"bader_charge_without_and_with_the_hole_e": [2.37, 2.6], "species'_gain_of_bader_electrons_with_the_hole": 0.25, "correction_for_the_hole's_images_already_included_eV": 2.63}}, {"line": "C 1s", "atom": "C2", "which_is": "C in C2H6Al, bonded to 3 H and Al", "atoms_like_it_with_itself": 2, "bond_lengths_ang": {"H": [1.09, 1.1, 1.1], "Al": [1.96]}, "height_over_the_clean_face's_outermost_heavy_atom_ang": 0.3, "binding_energy_eV": {"r²SCAN": 287.4, "HSE06": 287.45, "PBEsol": 287.49}, "shifts": [{"from": "free AlMe3's C bonded to 3 H and Al", "eV": {"r²SCAN": -2.05, "HSE06": -2.03, "PBEsol": -2.06}, "initial-state_part_in_r²SCAN_eV": -1.06, "final-state_part_in_r²SCAN_eV": -0.99}], "in_r²SCAN": {"bader_charge_without_and_with_the_hole_e": [-0.7, -1.36], "species'_gain_of_bader_electrons_with_the_hole": 0.09, "range_of_the_like_atoms'_initial-state_shifts_from_this_one_eV": [0.0, 0.17], "correction_for_the_hole's_images_already_included_eV": 2.79}}, {"line": "O 1s", "atom": "O3", "which_is": "surface O bonded to H and Ta, and to Al of the species", "atoms_like_it_with_itself": 1, "bond_lengths_ang": {"H": [0.96], "Ta": [2.13], "species Al": [1.88]}, "height_over_the_clean_face's_outermost_heavy_atom_ang": -2.2, "binding_energy_eV": {"r²SCAN": 536.6, "HSE06": 536.6, "PBEsol": 536.54}, "shifts": [{"from": "the substrate's own line", "eV": {"r²SCAN": 1.37, "HSE06": 1.28, "PBEsol": 1.2}, "initial-state_part_in_r²SCAN_eV": 0.03, "final-state_part_in_r²SCAN_eV": 1.34}], "in_r²SCAN": {"bader_charge_without_and_with_the_hole_e": [-1.41, -0.85], "correction_for_the_hole's_images_already_included_eV": 2.4}}, {"line": "O 1s", "atom": "O4", "which_is": "surface O bonded to Ta, and to Al of the species", "atoms_like_it_with_itself": 1, "bond_lengths_ang": {"Ta": [1.83], "species Al": [1.81]}, "height_over_the_clean_face's_outermost_heavy_atom_ang": -1.2, "binding_energy_eV": {"r²SCAN": 534.64, "HSE06": 534.62, "PBEsol": 534.71}, "shifts": [{"from": "the substrate's own line", "eV": {"r²SCAN": -0.59, "HSE06": -0.69, "PBEsol": -0.63}, "initial-state_part_in_r²SCAN_eV": -0.87, "final-state_part_in_r²SCAN_eV": 0.28}], "in_r²SCAN": {"bader_charge_without_and_with_the_hole_e": [-1.27, -0.76], "correction_for_the_hole's_images_already_included_eV": 2.43}}], "agreement_of_the_functionals": {"shifts_whose_sign_they_agree_on": 4, "shifts_whose_sign_they_disagree_on": 0, "their_mean_span": "0.09 eV, or 6% of the shifts' mean size"}, "clean_face's_top_atoms'_binding_energies_in_r²SCAN_eV": ["O bonded to H and Ta, 1.2 Å deep: 535.55", "O bonded to H and Ta, 0.3 Å deep: 537.35", "O bonded to H and 2 Ta, 1.8 Å deep: 536.95", "O bonded to 2 Ta, 3.0 Å deep: 535.31", "O bonded to 3 Ta, 2.8 Å deep: 535.59"], "structure": {"about": "In Å, with z along the outward normal. The atoms with lines are numbered, and the rest of the species and the slab's nearest atoms follow.", "cell_ang": [[11.128, 0.0, 0.0], [-0.443, 11.412, 0.0], [0.0, 0.0, 24.0]], "atoms": ["Al1 0.00 0.00 0.00", "C2 1.48 -0.91 0.91", "O3 -0.24 -0.97 -1.59", "O4 0.56 1.60 -0.63", "H 1.29 -1.97 1.09", "H 1.70 -0.46 1.89", "H 2.41 -0.85 0.33", "C -1.79 0.08 0.82", "H -2.51 0.58 0.16", "H -2.14 -0.94 0.99", "H -1.81 0.59 1.79", "H 0.31 -1.76 -1.64", "Ta 1.24 2.35 -2.15", "Ta -0.98 -0.28 -3.46", "H -4.48 -1.29 0.55", "O -2.51 0.48 -2.45", "O 0.29 1.06 -3.22", "O 2.91 1.08 -2.09", "O 3.60 -1.83 -2.04", "O -1.91 -2.22 -3.54", "O 0.23 -1.56 -4.40", "O 0.17 3.92 -2.33", "O 2.71 3.54 -1.25", "H 3.37 2.95 -0.87", "O -5.16 -1.90 0.25"]}, "run_times": ["the ground state of a slab in VASP, in PBEsol and then r²SCAN and then HSE06, with its answer to a field (110 atoms): 1,432 s on 16 vCPUs (Intel Xeon).", "a core hole of a slab in VASP, in PBEsol and then r²SCAN and then HSE06, 4 runs (110 atoms): 701 to 1,265 s each on 16 vCPUs (AMD EPYC)."]}